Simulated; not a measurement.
{"formula": "MgGeO3", "space_group": "Pbca", "property": "point defect", "of": {"defect": "Al on Ge's site", "site": ["Ge", "8c", 0.1939, 0.0278, 0.8398]}, "method": {"name": "r²SCAN supercell at one k-point, searched from several starting structures in PBEsol, relaxed in VASP, given its energies by single points in our DFT code, corrected for its size, and set against HSE06's band edges", "program": "VASP 6.6.1 for the supercells' structures, with our DFT code for their energies, our DFT code for the band edges and the permittivity, and pydefect 0.10.1 for the correction", "known_error": "Twenty-four acceptors' levels were 0.26 eV from measured ones on average, and mostly too deep; formation energies were 0.5 eV off for Schottky and Frenkel pairs, nearly all in halides, and a like calculation of neutral oxygen vacancies was 0.8 eV off. All those tests but the oxygen vacancies' had VASP's energies for the supercells, and not our DFT code's. The cells weren't relaxed again in our DFT code, which would usually change the energies only slightly. A capture's relaxation and emission peak are more sensitive to that."}, "notes": ["The remaining notes are on the crystal's structure and ground state.", "A real form can lie above another if it is made at high pressure or temperature. DFT can also misrank two forms, as r²SCAN puts rutile above anatase, and hcp Co above bcc.", "The gap in r²SCAN is typically 20 to 30% too narrow, by our tests."], "caution": "Some of these results are doubtful; see the notes after them.", "structure": {"cell": {"a": 5.344, "b": 18.852, "c": 8.947}, "sites": [["Mg", "8c", 0.1506, 0.1233, 0.1569], ["Mg", "8c", 0.1583, 0.1222, 0.5115], ["Ge", "8c", 0.0406, 0.7293, 0.6547], ["Ge", "8c", 0.1939, 0.0278, 0.8398], ["O", "8c", 0.0195, 0.6791, 0.1596], ["O", "8c", 0.0335, 0.6871, 0.4853], ["O", "8c", 0.1283, 0.5557, 0.678], ["O", "8c", 0.1616, 0.1931, 0.7085], ["O", "8c", 0.1696, 0.5696, 0.988], ["O", "8c", 0.184, 0.5647, 0.3379]], "relaxed_in": "r²SCAN", "starting_structure": "a calculated one from the Materials Project"}, "values": {"host_band_gap_eV": 4.99, "stable_charges": [0, -1], "transition_levels": [{"charges": "0/-1", "above_valence_band_eV": 1.5, "below_conduction_band_eV": 3.49}], "formation_energy_with_fermi_level_at_valence_band_top_eV": {"0": 2.12, "-1": 3.63}, "formation_energy_with_fermi_level_in_mid_gap_eV": 1.13, "growth_for_these_energies": {"favours_the_defect": "most", "chemical_potentials_from_elements_at_0_K_eV": {"Al": -6.66, "Ge": -3.28}, "in_equilibrium_with": ["O₂ gas at 1000 K and 1 bar", "solid Mg₂GeO₄ from the Materials Project", "solid Al₂GeO₅ (structure by analogy)"]}, "unpaired_electrons": {"0": 1, "-1": 0}, "capture_of_a_carrier": {"charge_before": 0, "captures": "electron", "zero_phonon_line_eV": 3.49, "relaxation_energy_eV": null, "mean_phonon_energy_meV": null, "huang_rhys_factor": null, "classical_barrier_to_nonradiative_capture_eV": null, "emission_peak_if_radiative_eV": null, "emission_width_at_300_K_eV": null}}, "ground_state": {"method": "r²SCAN", "program": "our DFT code", "energy_above_hull_meV_per_atom": 6, "magnetic_order": "none"}, "notes_on_the_results": {"notes": ["Charges from +1 to −1 were calculated, in a supercell of 160 atoms whose images lie 10.4 Å apart. There, at one mean-value k-point, away from Γ, VASP relaxed eight defect structures with PBEsol, and then, with r²SCAN, the best at each charge that the defect held. A relaxation stops, often at its first step in the second functional, once it is predicted to gain under 4 meV more in the first or 8 meV in the second, and that gain is counted. One that runs out of steps may have up to 50 meV left. The size correction (after Kumagai and Oba) uses a static permittivity of 7.6 to 8.0 by axis. Of two sites it is on the one that is lowest at a charge of −1, by 0.19 eV in PBEsol. Its other charges were started only there, and on another site its levels may differ.", "Aligned by the mean electrostatic potential, HSE06's valence-band top lies 0.84 eV below r²SCAN's, and its conduction-band bottom 0.31 eV above r²SCAN's, whose gap is 3.84 eV with the supercell's settings. Unless it is said below, a deep level stays put while those edges move, so its depth changes by that edge's shift.", "The formation energies and levels are from single points in our DFT code with r²SCAN, at the same k-point, on the structures that VASP relaxed: the perfect cell's and the defect's at charges of +1, 0 and −1. The elements' energies are our DFT code's too, as the chemical potentials are. The structures, the spins, the orbitals that decide which states count and the relaxation that follows a capture are VASP's. So are r²SCAN's own gap and band edges above.", "At a charge of −1, it has 4 O at 1.71 to 1.82 Å, where Ge had 4 O at 1.71 to 1.81 Å. At a charge of 0, with one unpaired electron and 61% of the atoms' spin on one O, it has 4 O at 1.73 to 1.79 Å, where Ge had 4 O at 1.71 to 1.81 Å.", "At a charge of 0 the defect can capture an electron from the conduction-band bottom, which frees 3.49 eV. The energy that the atoms then give to phonons is too sensitive to the small forces that were left on the initial structure, so it isn't given, and nor is what follows from it. Any error in HSE06's gap passes into these energies.", "With the Fermi level at the valence-band top, the formation energy is 3.35 eV at a charge of +1. By these runs that charge is never stable, and in a larger cell the defect may not keep it.", "O₂ is taken as no richer than at 1000 K and 1 bar, and all else is at 0 K. With the Fermi level less than 1.37 eV below the conduction-band bottom its energy is below zero, so it would form until it had pushed the Fermi level back.", "Only the nearest neighbours are listed, so longer bonds may be left out. HSE06 often makes so wide a gap too narrow, by a few tenths of an eV or, in the widest, by over 2 eV, so levels may lie further from one edge or both than is given, and one just inside the true gap may be missed. The edges' error also passes into the formation energies of charged states, and of those with a shallow or localised carrier.", "The remaining notes are on the crystal's structure and ground state.", "The crystal lies 6 meV per atom above another structure of this formula, a measured one (COD 9000963) in space group C2/c."]}, "run_times": {"this_property": ["Our DFT code, r²SCAN single point (80 atoms, 12 k-points): 13 s on 16 vCPUs (AMD EPYC).", "Our DFT code, r²SCAN single point, 4 runs (160 atoms, 1 k-point): from 3.2 min (charged cell) to 13 min on 4 vCPUs (Intel Xeon), summing to 28 min.", "Our DFT code, HSE06 single point (80 atoms, 8 k-points): 3.9 min on 32 vCPUs (AMD EPYC).", "Our DFT code, r²SCAN single point with band energies (80 atoms, 24 k-points, bands at 4 k-points): 32 s on 16 vCPUs (AMD EPYC).", "Our DFT code, r²SCAN DFPT Γ-point phonons, permittivity and Born charges with their ground state (80 atoms, 12 k-points, further k-points of its own for the field's response): 18 min on 16 vCPUs (Intel Xeon).", "pydefect, finite-size charge corrections, 10 runs: 2 to 3 s each on 4 vCPUs, summing to 29 s.", "Its runs, timed or not, include those on the perfect crystal, and any on an element, but not those behind its hull of competing phases."]}}